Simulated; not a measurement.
{"formula": "SrLa2SnN", "space_group": "P4/mmm", "property": "relaxed structure and formation energy", "method": {"name": "r²SCAN+rVV10", "program": "dft"}, "notes": ["A learned potential took the relaxation's first steps, and DFT finished it. No distortion of lower symmetry was looked for, except any that an order of spins or orbitals brings, so the crystal may be unstable against one.", "The values with spin–orbit coupling rest on a further run, with no atom moved. All the others leave it out.", "The hull is built from a list of measured and predicted phases of these elements, in the same method. Most of those were relaxed by a learned potential and then loosely by DFT, which in a few left the potential's cell as it was.", "The states at the Fermi level are averaged over about 0.1 eV.", "Our list of phases has no other structure of this formula, so none was compared."], "structure": {"cell": {"a": 5.075, "c": 5.201}, "sites": [["Sr", "1a", 0, 0, 0], ["La", "2e", 0, 0.5, 0.5], ["Sn", "1c", 0.5, 0.5, 0], ["N", "1b", 0, 0, 0.5]], "relaxed_in": "r²SCAN+rVV10", "before_relaxation": {"source": "a calculated one from the Alexandria database", "space_group": "P4/mmm", "cell": {"a": 5.095, "c": 5.255}, "sites": [["Sr", "1a", 0, 0, 0], ["La", "2e", 0, 0.5, 0.5], ["Sn", "1c", 0.5, 0.5, 0], ["N", "1b", 0, 0, 0.5]]}}, "values": {"formation_energy_eV_per_atom": -1.119, "energy_above_hull_meV_per_atom": 24, "cohesive_energy_eV_per_atom": 4.85, "band_gap_eV": 0.0, "states_at_fermi_level_per_eV_per_atom": 0.44, "unenhanced_sommerfeld_coefficient_mJ_per_K2_per_mol_of_atoms": 1.05, "density_g_per_cm3": 6.18, "volume_Å3_per_atom": 26.79, "magnetic_order": "none", "formation_energy_with_spin_orbit_eV_per_atom": -1.12, "band_gap_with_spin_orbit_eV": 0.0, "states_at_fermi_level_with_spin_orbit_per_eV_per_atom": 0.44, "dimensions_of_bonding": 3, "is_polar": false, "nearest_neighbours_Å": {"La–N": 2.54, "Sr–N": 2.6, "Sr–Sn": 3.59}, "neighbours": {"Sr": "2 N at 2.60 Å (180° apart), 4 Sn at 3.59 Å and 8 La at 3.63 Å", "La": "2 N at 2.54 Å (180° apart), 4 La at 3.59 Å, 4 Sr at 3.63 Å and 4 Sn at 3.63 Å", "Sn": "4 Sr at 3.59 Å and 8 La at 3.63 Å [cuboctahedron]", "N": "4 La at 2.54 Å and 2 Sr at 2.60 Å [NLa₄Sr₂ octahedron]"}, "lowest_mixture_of_other_formulas": [{"formula": "La3SnN", "space_group": "Pm-3m", "share_of_atoms": 0.5, "formation_energy_eV_per_atom": -1.186, "structure_is_from": "the Materials Project"}, {"formula": "Sr2Sn", "space_group": "Pnma", "share_of_atoms": 0.3, "formation_energy_eV_per_atom": -0.77, "structure_is_from": "the Materials Project"}, {"formula": "LaN", "space_group": "I4mm", "share_of_atoms": 0.2, "formation_energy_eV_per_atom": -1.593, "structure_is_from": "our own calculations"}], "energy_above_that_mixture_meV_per_atom": 24}, "notes_on_the_results": {"notes": ["The formation energy is relative to fcc Sr (ferromagnetic in r²SCAN+rVV10, unlike the real metal; the moments lower that metal by about 8 meV per Sr atom), double hcp La, grey Sn and N₂ molecules.", "The LaN in the mixture lies 10 meV per atom below a measured form, which is in space group Fm-3m (COD 1537959).", "No lower state came from starting with parallel or opposed spins."], "on_the_method": {"known_error": "On compounds with a large volume per atom in our tests, it missed measured formation enthalpies by 0.06 eV per atom and volumes by 1.7% on average. Its competing phases and elements may have used any of our builds. Put on one zero, their energies agreed within 0.13 meV per atom in nine of ten, but about one magnetic run in fifty ended in another state."}}, "run_times": {"relaxation_and_ground_state": ["The learned potential PET-MAD, first guess at the structure, which DFT may not use (5 atoms): 21 s on 4 vCPUs (AMD EPYC).", "r²SCAN+rVV10 single point, 10 runs: from 6 s (5 atoms, 250 k-points, light settings) to 20 s (10 atoms, 128 k-points, spin-polarised, light settings) on 4 vCPUs (AMD EPYC), summing to 2.1 min.", "r²SCAN+rVV10 single point, 2 runs (10 atoms, spin-polarised, light settings): 6 s (128 k-points) and 7 s (5×5×5 k-mesh) on 16 vCPUs (AMD EPYC).", "r²SCAN+rVV10 relaxation (5 atoms, 288 k-points, 4 steps): 12 s on 4 vCPUs (AMD EPYC).", "r²SCAN+rVV10 single point with band energies (5 atoms, 320 k-points, bands at 168 k-points): 14 s on 4 vCPUs (AMD EPYC).", "r²SCAN+rVV10 single point with density of states (5 atoms, 128 k-points, 1,024-point k-mesh for the density of states): 12 s on 4 vCPUs (AMD EPYC).", "r²SCAN+rVV10+SOC single point with density of states (5 atoms, 128 k-points, 1,024-point k-mesh for the density of states): 14 s on 16 vCPUs (AMD EPYC).", "Together these used 19 vCPU-minutes."]}}